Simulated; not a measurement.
{"formula": "Y2TiO5", "space_group": "Pnma", "property": "thermal expansion", "method": {"name": "the quasi-harmonic approximation to first order (Grüneisen's relation), by finite displacements in r²SCAN", "program": "The DFT code for the forces and stresses, with our own scripts for the phonons and their sums", "known_error": "In our test of r²SCAN on 31 insulators without moments, mostly simple and all bonded in three dimensions, the mean coefficient near 300 K was typically 9% from the measured one, and nine in ten were within 20%, while the seven whose axes were compared, all uniaxial, were typically 1 × 10⁻⁶/K off along an axis and 4 at worst, which a crystal that expands more may exceed."}, "notes": ["The phonons are frozen waves at 2 special wavevectors, in supercells of up to 64 atoms, with the crystal pulled and pushed by up to 0.8%.", "The modes and the stiffness are kept as at 0 K, so above 300 K a real crystal's coefficient usually rises further than these do.", "The full quasi-harmonic approximation, which lets the crystal soften as it swells and here, as a simplification, takes each frequency as a straight line in the strain, tends to overshoot in insulators.", "The listed modes are at the volume of 0 K, and their Grüneisen parameters are for pressure from all sides. A single mode's is less sure than a group's, above all at a low frequency.", "Left out are defects, melting and other changes of phase, and any anharmonicity beyond the modes' shift with strain.", "A mean coefficient is over the directions, and at one temperature unless a range is named. The bulk moduli are Reuss's bound. Those at 0 and 300 K are the static lattice's at those temperatures' volumes, so they have only the softening that comes from swelling. The modes are grouped by frequency, and their Grüneisen parameters are weighted by heat capacity. Those, the thermal pressures and any compliances are at the volume of 0 K with zero-point motion, and the mean coefficient is the thermal pressure over three times the modulus there.", "Wavevectors q are in the reciprocal axes of the conventional cell.", "The remaining notes are on the crystal's structure and ground state.", "In a wide-gap oxide of Ti, V, Nb, Ta, Mo or W, the gap in r²SCAN is typically 0 to 15% below the measured edge of absorption, by our tests."], "values": {"mean_linear_expansion_at_300_K_1e-6_per_K": 7.3, "expansion_by_axis_at_300_K_1e-6_per_K": {"a": 7.5, "b": 10.5, "c": 4.0}, "thermal_pressure_by_axis_at_300_K_MPa_per_K": {"a": 2.9, "b": 3.8, "c": 2.9}, "compliances_at_0_K_per_TPa": {"S11": 6.16, "S22": 5.54, "S33": 6.14, "S12": -1.36, "S13": -1.85, "S23": -2.22}, "mean_linear_expansion_by_temperature_1e-6_per_K": {"100 K": 2.8, "200 K": 5.9, "300 K": 7.3, "400 K": 8.0, "500 K": 8.4, "700 K": 8.8, "1000 K": 9.0, "1300 K": 9.1}, "mean_linear_expansion_from_300_to_1000_K_1e-6_per_K": 8.6, "fully_quasi_harmonic_expansion_at_300_K_1e-6_per_K": 7.5, "mean_gruneisen_parameter_at_300_K": 1.33, "mean_frequency_by_third_of_the_modes_cm-1": {"lowest": 163, "middle": 321, "highest": 580}, "gruneisen_parameter_by_third_of_the_modes": {"lowest": 1.3, "middle": 1.6, "highest": 1.1}, "part_of_mean_expansion_by_third_of_the_modes_1e-6_per_K": {"lowest": 2.9, "middle": 3.1, "highest": 1.4}, "thermal_pressure_at_300_K_MPa_per_K": 3.2, "zero_point_swelling_percent_of_volume": 0.67, "volume_at_300_K_Å3_per_atom": 13.53, "density_at_300_K_g_per_cm3": 4.69, "static_bulk_modulus_GPa": 147, "bulk_modulus_at_0_K_GPa": 143, "bulk_modulus_at_300_K_GPa": 141, "heat_capacity_at_constant_pressure_at_300_K_J_per_K_mol_atoms": 19.4, "specific_heat_at_300_K_J_per_g_K": 0.509, "calculated_wavevectors": [{"at": "q = (0, 0, 1/2)", "percent_of_zone": 50.0, "modes_as_cm-1_and_gruneisen_parameter": [[51, 0.8], [51, 0.8], [64, 0.4], [64, 0.4], [91, 0.7], [91, 0.7], [111, 0.6], [111, 0.6], [116, 1.2], [116, 1.2], [126, 0.6], [126, 0.6], [134, 0.9], [134, 0.9], [142, 1.0], [142, 1.0], [143, 1.2], [143, 1.2], [159, 0.8], [159, 0.8], [167, 1.7], [167, 1.7], [189, 1.34], [189, 1.34], [189, 1.72], [189, 1.72], [201, 1.98], [201, 1.98], [216, 2.05], [216, 2.05], [237, 1.2], [237, 1.2], [239, 1.14], [239, 1.14], [244, 2.4], [244, 2.4], [259, 1.43], [259, 1.43], [263, 2.47], [263, 2.47], [279, 1.63], [279, 1.63], [289, 1.38], [289, 1.38], [299, 2.04], [299, 2.04], [309, 2.08], [309, 2.08], [315, 1.76], [315, 1.76], [322, 1.65], [322, 1.65], [345, 1.93], [345, 1.93], [351, 1.27], [351, 1.27], [360, 1.67], [360, 1.67], [372, 1.19], [372, 1.19], [384, 0.98], [384, 0.98], [395, 1.4], [395, 1.4], [421, 0.97], [421, 0.97], [450, 1.04], [450, 1.04], [452, 1.04], [452, 1.04], [454, 0.98], [454, 0.98], [476, 0.88], [476, 0.88], [500, 0.83], [500, 0.83], [515, 1.1], [515, 1.1], [531, 1.04], [531, 1.04], [599, 1.13], [599, 1.13], [605, 1.41], [605, 1.41], [605, 1.41], [605, 1.41], [664, 1.05], [664, 1.05], [698, 1.01], [698, 1.01], [725, 1.06], [725, 1.06], [804, 0.74], [804, 0.74], [854, 0.7], [854, 0.7]]}, {"at": "q = (0, 1/2, 1/2)", "percent_of_zone": 50.0, "modes_as_cm-1_and_gruneisen_parameter": [[122, 0.1], [122, 0.1], [138, 0.8], [138, 0.8], [140, 1.6], [140, 1.6], [142, 1.2], [142, 1.2], [155, 2.3], [155, 2.3], [155, 1.4], [155, 1.4], [159, 1.6], [159, 1.6], [168, 1.7], [168, 1.7], [177, 1.27], [177, 1.27], [182, 0.73], [182, 0.73], [204, 1.45], [204, 1.45], [209, 1.88], [209, 1.88], [226, 1.78], [226, 1.78], [234, 2.01], [234, 2.01], [241, 1.95], [241, 1.95], [245, 1.46], [245, 1.46], [248, 1.52], [248, 1.52], [265, 1.55], [265, 1.55], [269, 1.82], [269, 1.82], [276, 1.47], [276, 1.47], [300, 1.61], [300, 1.61], [306, 1.62], [306, 1.62], [317, 1.72], [317, 1.72], [317, 2.15], [317, 2.15], [331, 1.23], [331, 1.23], [336, 1.24], [336, 1.24], [363, 1.1], [363, 1.1], [367, 1.25], [367, 1.25], [373, 1.3], [373, 1.3], [382, 1.12], [382, 1.12], [389, 1.25], [389, 1.25], [412, 1.32], [412, 1.32], [423, 0.79], [423, 0.79], [428, 0.94], [428, 0.94], [440, 1.31], [440, 1.31], [447, 1.42], [447, 1.42], [493, 1.3], [493, 1.3], [503, 0.95], [503, 0.95], [505, 1.18], [505, 1.18], [510, 1.0], [510, 1.0], [580, 0.91], [580, 0.91], [585, 0.86], [585, 0.86], [619, 1.17], [619, 1.17], [628, 1.11], [628, 1.11], [720, 1.07], [720, 1.07], [736, 1.07], [736, 1.07], [798, 0.82], [798, 0.82], [803, 0.86], [803, 0.86]]}]}, "structure": {"cell": {"a": 10.34, "b": 3.687, "c": 11.242}, "sites": [["Y", "4c", 0.1158, 0.25, 0.2232], ["Y", "4c", 0.1363, 0.25, 0.5563], ["Ti", "4c", 0.1735, 0.25, 0.8809], ["O", "4c", 0.0063, 0.25, 0.846], ["O", "4c", 0.2248, 0.25, 0.0429], ["O", "4c", 0.256, 0.25, 0.7299], ["O", "4c", 0.2653, 0.25, 0.3836], ["O", "4c", 0.4944, 0.25, 0.1052]], "relaxed_in": "r²SCAN", "starting_structure": "a calculated one from the Materials Project"}, "ground_state": {"method": "r²SCAN", "program": "dft", "energy_above_hull_meV_per_atom": 0, "magnetic_order": "none"}, "notes_on_the_results": {"notes": ["As a check, a set that samples the zone more coarsely (one special wavevector, in a supercell of 64 atoms) gives a mean coefficient of 7.4 × 10⁻⁶/K and a mean Grüneisen parameter of 1.35, both at 300 K. Along an axis the two sets' coefficients differ by up to 0.3 × 10⁻⁶/K. Both sets were chosen by the learned potentials PET-OMAD and PET-MAD, which give 9.4 and 7.0 × 10⁻⁶/K for the mean coefficient at 300 K, on structures that the potentials relaxed and DFT didn't.", "In the coarser set of wavevectors, the Grüneisen parameters of the groups of modes differ by up to 0.14, and their mean frequencies by up to 10%.", "No mode at these wavevectors has a negative Grüneisen parameter.", "In DFT the crystal has no imaginary mode at the wavevectors that were calculated for these numbers, near the volume that zero-point motion gives it. It is stable throughout the zone in the learned potentials PET-OMAD, PET-MAD and PET-OMat, on structures that the potentials relaxed and DFT didn't.", "A separate calculation of its harmonic spectrum, by frozen waves, found no imaginary mode at its own wavevectors."]}, "run_times": {"this_property": ["The learned potential PET-OMAD, relaxation, and quasi-harmonic phonons in supercells (32-atom unit cell): 4.7 min on 16 vCPUs (AMD EPYC).", "The learned potential PET-MAD, relaxation, and quasi-harmonic phonons in supercells (32-atom unit cell): 4.6 min on 16 vCPUs (Intel Xeon).", "The learned potential PET-OMat, relaxation, and quasi-harmonic phonons in supercells (32-atom unit cell): 4.7 min on 16 vCPUs (AMD EPYC).", "r²SCAN single point, 48 runs (32 atoms, 48 k-points): 26 to 36 s each on 4 vCPUs (AMD EPYC), summing to 25 min.", "r²SCAN single point, 240 runs (64 atoms, 12 k-points): 16 to 29 s each on 16 vCPUs (AMD EPYC), summing to 92 min.", "Together these used 30 vCPU-hours."]}}